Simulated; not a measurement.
{"formula": "Ag2FeCrO4", "space_group": "P-3m1", "property": "Bader charges", "method": {"name": "r²SCAN+U (U = 2.5 eV on Fe and 1 eV on Cr), with Bader's analysis of the density", "program": "our DFT code", "known_error": "In our tests on over 100 crystals, our DFT code's and VASP's mean charges of an element differed by 0.01 e in the median, and by about 0.3 e at most, in perchlorates, where our DFT code's match a calculation with all the electrons."}, "notes": ["A Bader charge is not an oxidation state: in a salt it's usually smaller, and in an alloy it also counts how the atoms share the space.", "Our own script averages the atoms' charges, and gives any maximum of the density on a bond between two like atoms of a non-metal or metalloid to those atoms.", "The remaining notes are on the crystal's structure and ground state.", "In our tests on oxides, the gap in r²SCAN with a U missed measured ones by 0.5 eV on average, and was about as often too wide as too narrow.", "r²SCAN+U can choose the wrong magnetic order, or give one to a crystal that really has none."], "caution": "The crystal's structure or ground state is in some doubt; see the notes after the results.", "structure": {"cell": {"a": 3.021, "c": 12.394}, "sites": [["Ag", "2d", "1/3", "2/3", 0.2517], ["Fe", "1a", 0, 0, 0], ["Cr", "1b", 0, 0, 0.5], ["O", "2d", "1/3", "2/3", 0.0831], ["O", "2d", "1/3", "2/3", 0.4207]], "relaxed_in": "r²SCAN+U (U = 2.5 eV on Fe and 1 eV on Cr)", "starting_structure": "a calculated one from the Open Quantum Materials Database"}, "values": {"mean_charges_e": {"Ag": 0.52, "Fe": 1.92, "Cr": 1.86, "O": -1.21}, "mean_basin_volumes_Å3": {"Ag": 18.1, "Fe": 7.5, "Cr": 7.8, "O": 11.6}}, "ground_state": {"method": "r²SCAN+U", "program": "our DFT code", "energy_above_hull_meV_per_atom": 2, "magnetic_order": "ferrimagnetic", "kind_of_order_is_decided_in_this_method": false}, "notes_on_the_results": {"notes": ["The remaining notes are on the crystal's structure and ground state.", "The magnetic order is undecided, since the lowest states are too close to rank with confidence.", "The gap depends on the order: in r²SCAN+U and on the same k-points, another state, with a net moment of 2.0 μB per formula unit, has a gap that is 0.09 eV wider."]}, "run_times": {"this_property": ["Our DFT code, r²SCAN+U single point with Bader charges (32 atoms, 144 k-points, spin-polarised): 2.5 min on 16 vCPUs (Intel Xeon)."]}}